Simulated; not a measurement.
{"material": "amorphous SiO₂/largely crystalline HfO₂ with an oxide layer of 50% C and 50% Sr", "family": "dipole layers between amorphous silica and largely crystalline hafnia", "design": {"dopant": "C", "codopant": "Sr", "share": 50}, "added_cations_1e14_per_cm2": {"C": 3.63, "Sr": 3.63}, "method": "Learned potentials made this structure. NEP89 quenched the two films, and PET-MAD relaxed them, and then, with every mass set to 25 u, melted the middle of the stack at 5000 K, held it at 3200 K for 4.5 ps, cooled it to 1400 K in 9 ps and then to 100 K, and relaxed it. r²SCAN at 500 eV (PAW, Γ point, dipole correction) then relaxed it for up to 12 steps, towards 0.12 eV/Å. Atoms tagged 0 stayed where the potentials put them, and those tagged 2 moved as one body. The undoped stacks' and crystalline oxides' values were calculated beforehand in the DFT code, with the same PAW files. A threshold shift is the vacuum step of a blank, which is the same stack with a layer of HfO₂, less this stack's. In trials with C alone, no chain of bonds joined the silica to the hafnia in 12 of 16 cells. The shift of such a cell is that of two separate faces with the oxide between them, and not of a bonded gate stack. About half of the carbon was free CO₂.", "check_against_measurements": "This method missed its check: for six elements, differences between mean shifts were 0.32 V off, where 0.25 was allowed and predicting no change gives 0.44. That supports a large change's direction, and not its size. The other quantities are unchecked. No measured shift was compared for C. Measured with Sr alone, in other stacks: the most negative of five caps of unknown dose (Kirsch et al., Applied Physics Letters, 2008), whose shifts were 0.25 to 0.6 V in size (Sivasubramani et al., VLSI Symposium 2007).", "limits": "There is no silicon channel, gate metal or fixed charge, and the layer was put at the interface by hand. The potentials have no explicit long-range electrostatics. PET-MAD's energies favour large dipoles more than r²SCAN's do, so it probably exaggerates differences between layers. The slab's free faces can set its gap. The melt's height is fixed by an assumed volume for each oxide, which the added thickness mostly repeats.", "note": "This is one small glass. Its step scatters from glass to glass by 0.6 to 1.2 V, depending on the layer, so only the mean of many is a prediction. A state's shares are as the DFT code divides it among the atoms, and another division would give other shares.", "zero_of_the_shifts": "The blank only adds HfO₂ to HfO₂, which should shift nothing, yet its vacuum step lies 0.26 ± 0.05 V from that of the stack with no layer, for an unknown cause. So the zero of these shifts is unsure by about that much, and those from the blank were mostly more negative than the measured ones.", "threshold_shift_of_all_cells_V": {"mean": -0.908, "standard_error": 0.102, "cells": 125, "mean_from_the_stack_with_no_layer": -0.639}, "r2SCAN": {"vacuum_step_hafnia_less_silica_eV": -0.671, "slab_gap_eV": 4.481, "highest_filled_state_shares": {"O": 0.96, "Si": 0.0, "Hf": 0.02, "C": 0.02, "Sr": 0.01}, "lowest_empty_state_shares": {"O": 0.59, "Si": 0.1, "Hf": 0.22, "C": 0.03, "Sr": 0.06}, "threshold_shift_V": -0.336, "largest_force_left_eV_per_angstrom": 0.665, "dopants": {"C": {"effective_coordination_number": 2.68, "oxygen_bond_angstrom": 1.253, "share_of_its_oxygens_on_Si": 0.0, "share_of_its_oxygens_on_Hf": 0.55}, "Sr": {"effective_coordination_number": 6.15, "oxygen_bond_angstrom": 2.601, "share_of_its_oxygens_on_Si": 0.28, "share_of_its_oxygens_on_Hf": 0.68}}, "Si_O_Si_bridges": 47, "oxygens_on_one_Si": 3, "O_O_bonds": 0}, "structure_from_the_learned_potentials": {"cell_angstrom": [10.5, 10.5, 30.0], "elements": "O Si O Si O O O O O O Si O Si O O O O Si O Si O O O Si O O Si O O O O Si Si Si O O Si O Si O O O O O O O Si Si Si O Si O Si Si O Si O O O O Si O Si Si O O O O O O Si O O Hf O O Hf Hf Hf Hf O Hf O O Hf O Hf Hf Hf Hf O Hf O O O Hf O O Hf Hf O O O O O O O O O O O Hf Hf O O O O O Hf O Hf Hf O Hf Hf O O O Hf O O O O O O O Hf O O O O O O O O C C O O O Sr O C O O Sr Sr O Sr O O O O C", "tags": "01110011101001001010010001100110000011100011000111010000011110111111101121121222211212222111122112211222212212121121222121121112222112111112121111111111111111111111", "positions_angstrom": [[3.092, 1.121, 7.789], [0.393, 8.858, 11.732], [5.296, 5.981, 10.096], [6.086, 9.224, 11.13], [2.183, 6.984, 5.998], [3.866, 6.94, 8.038], [1.349, 1.967, 9.954], [10.252, 8.072, 10.339], [2.934, 0.675, 11.858], [9.058, 6.115, 8.707], [2.971, 9.837, 10.923], [5.565, 9.463, 7.631], [1.804, 0.98, 8.754], [0.145, 5.554, 10.596], [3.583, 2.873, 5.975], [0.832, 9.074, 6.636], [9.272, 1.887, 10.412], [8.568, 6.41, 7.197], [2.3, 10.099, 9.495], [7.041, 9.083, 8.192], [3.903, 4.361, 8.272], [0.024, 7.344, 12.671], [1.005, 6.893, 8.309], [4.42, 4.039, 6.758], [9.868, 6.897, 6.307], [6.082, 7.799, 11.946], [6.498, 1.66, 11.927], [9.535, 0.22, 5.628], [8.294, 2.97, 8.257], [0.379, 9.622, 13.314], [4.529, 9.451, 10.756], [8.001, 0.454, 6.161], [0.483, 0.132, 6.363], [3.167, 1.306, 6.184], [6.786, 10.088, 5.423], [8.024, 4.979, 6.574], [2.92, 5.009, 11.854], [6.72, 5.331, 12.401], [7.929, 4.27, 12.181], [7.524, 7.674, 7.438], [7.779, 2.079, 5.982], [0.487, 0.898, 7.81], [6.983, 8.997, 9.797], [9.348, 4.894, 12.853], [7.997, 10.326, 7.69], [5.934, 3.531, 6.964], [3.774, 6.914, 6.394], [8.085, 2.766, 9.836], [3.449, 1.978, 12.676], [2.098, 8.67, 11.675], [7.532, 3.424, 6.906], [4.162, 5.902, 12.467], [3.947, 5.738, 9.145], [5.308, 9.598, 6.034], [4.627, 8.132, 5.682], [0.841, 7.464, 6.785], [4.285, 0.281, 5.616], [6.667, 2.066, 10.339], [6.686, 0.012, 11.967], [0.103, 10.324, 10.999], [0.19, 1.431, 11.018], [4.343, 5.45, 5.93], [10.367, 6.715, 9.481], [5.584, 6.263, 11.694], [8.133, 4.208, 10.583], [1.552, 5.293, 12.77], [3.165, 3.424, 11.982], [2.803, 5.517, 10.306], [7.533, 2.742, 12.672], [1.712, 0.873, 5.551], [0.082, 5.801, 12.173], [5.08, 1.902, 12.683], [3.744, 3.135, 22.57], [6.618, 8.136, 19.339], [0.068, 3.161, 17.348], [8.944, 8.381, 24.525], [8.834, 2.077, 16.859], [10.241, 3.13, 24.153], [2.33, 8.382, 23.052], [4.993, 3.13, 24.155], [6.464, 10.13, 22.763], [6.49, 1.411, 19.124], [2.134, 0.12, 18.792], [8.993, 6.629, 22.567], [9.017, 10.129, 20.377], [8.944, 1.383, 24.525], [10.241, 6.63, 24.153], [10.242, 10.129, 24.154], [7.578, 1.38, 23.049], [0.785, 0.876, 14.202], [0.256, 3.876, 19.939], [0.986, 2.28, 18.885], [4.92, 1.163, 20.442], [8.993, 10.129, 22.568], [3.695, 8.383, 24.528], [3.784, 3.016, 20.39], [4.863, 0.109, 18.185], [3.694, 4.887, 24.529], [2.328, 4.883, 23.053], [3.63, 6.773, 20.398], [5.536, 3.35, 19.404], [0.885, 4.88, 24.575], [3.694, 1.384, 24.527], [8.944, 4.882, 24.526], [1.216, 6.632, 22.764], [2.865, 2.84, 18.618], [8.994, 3.131, 22.567], [6.138, 8.38, 24.573], [10.215, 8.884, 19.341], [6.466, 3.13, 22.764], [1.886, 5.807, 16.491], [4.992, 10.13, 24.154], [0.801, 9.692, 17.778], [9.973, 0.683, 17.807], [6.137, 1.38, 24.576], [7.465, 10.062, 19.077], [1.215, 3.131, 22.766], [1.216, 10.132, 22.765], [7.579, 4.88, 23.049], [7.716, 1.396, 20.887], [2.328, 1.382, 23.053], [6.859, 4.916, 19.056], [8.08, 3.012, 18.772], [7.578, 8.381, 23.05], [3.507, 10.213, 20.332], [2.964, 4.898, 20.893], [5.453, 6.233, 19.677], [3.744, 10.132, 22.569], [4.992, 6.63, 24.153], [6.464, 6.63, 22.762], [3.744, 6.633, 22.569], [7.916, 4.755, 20.836], [1.244, 10.167, 15.818], [0.886, 8.381, 24.577], [10.236, 1.315, 20.308], [2.465, 1.484, 20.958], [9.098, 3.036, 20.549], [5.679, 8.627, 17.501], [6.453, 4.805, 17.047], [0.886, 1.38, 24.577], [2.757, 1.823, 14.161], [6.137, 4.879, 24.575], [4.828, 8.609, 20.212], [2.434, 8.373, 20.912], [5.973, 3.598, 15.257], [5.008, 9.683, 17.223], [6.809, 4.093, 16.029], [1.676, 7.878, 17.181], [0.458, 1.977, 12.502], [7.955, 8.788, 14.893], [9.831, 6.576, 20.274], [8.115, 3.896, 15.878], [8.799, 8.066, 15.176], [2.606, 6.396, 18.554], [7.869, 6.663, 18.745], [0.048, 4.38, 15.325], [1.829, 8.108, 14.595], [4.469, 9.89, 16.112], [4.436, 1.906, 16.255], [9.669, 7.343, 15.488], [7.876, 8.409, 20.95], [9.834, 1.826, 15.104], [6.894, 1.52, 17.105], [2.065, 6.646, 17.422]]}, "structure_after_r2SCAN": {"cell_angstrom": [10.5, 10.5, 30.0], "elements": "O Si O Si O O O O O O Si O Si O O O O Si O Si O O O Si O O Si O O O O Si Si Si O O Si O Si O O O O O O O Si Si Si O Si O Si Si O Si O O O O Si O Si Si O O O O O O Si O O Hf O O Hf Hf Hf Hf O Hf O O Hf O Hf Hf Hf Hf O Hf O O O Hf O O Hf Hf O O O O O O O O O O O Hf Hf O O O O O Hf O Hf Hf O Hf Hf O O O Hf O O O O O O O Hf O O O O O O O O C C O O O Sr O C O O Sr Sr O Sr O O O O C", "tags": "01110011101001001010010001100110000011100011000111010000011110111111101121121222211212222111122112211222212212121121222121121112222112111112121111111111111111111111", "positions_angstrom": [[3.092, 1.121, 7.789], [0.376, 8.816, 11.65], [5.299, 5.944, 10.088], [6.095, 9.186, 11.14], [2.183, 6.984, 5.998], [3.866, 6.94, 8.038], [1.369, 1.989, 9.928], [10.202, 8.057, 10.295], [2.873, 0.608, 11.964], [9.058, 6.115, 8.707], [2.972, 9.817, 10.934], [5.565, 9.463, 7.631], [1.804, 0.98, 8.754], [0.174, 5.502, 10.522], [3.583, 2.873, 5.975], [0.832, 9.074, 6.636], [9.272, 1.845, 10.374], [8.568, 6.41, 7.197], [2.346, 10.12, 9.496], [7.041, 9.083, 8.192], [3.903, 4.361, 8.272], [0.046, 7.246, 12.575], [1.005, 6.893, 8.309], [4.42, 4.039, 6.758], [9.868, 6.897, 6.307], [6.074, 7.754, 11.93], [6.525, 1.593, 11.891], [9.535, 0.22, 5.628], [8.294, 2.97, 8.257], [0.302, 9.502, 13.197], [4.538, 9.471, 10.805], [8.001, 0.454, 6.161], [0.483, 0.132, 6.363], [3.167, 1.306, 6.184], [6.786, 10.088, 5.423], [8.024, 4.979, 6.574], [2.942, 4.972, 11.793], [6.726, 5.276, 12.376], [7.929, 4.208, 12.156], [7.524, 7.674, 7.438], [7.779, 2.079, 5.982], [0.487, 0.898, 7.81], [6.969, 8.973, 9.79], [9.371, 4.806, 12.77], [7.997, 10.326, 7.69], [5.934, 3.531, 6.964], [3.774, 6.914, 6.394], [8.075, 2.723, 9.82], [3.474, 1.991, 12.625], [2.09, 8.611, 11.601], [7.532, 3.424, 6.906], [4.159, 5.862, 12.448], [3.947, 5.738, 9.145], [5.308, 9.598, 6.034], [4.627, 8.132, 5.682], [0.841, 7.464, 6.785], [4.285, 0.281, 5.616], [6.666, 1.994, 10.298], [6.729, -0.043, 11.967], [0.16, 10.319, 10.928], [0.202, 1.43, 10.972], [4.343, 5.45, 5.93], [10.367, 6.694, 9.46], [5.594, 6.215, 11.69], [8.109, 4.165, 10.555], [1.564, 5.196, 12.704], [3.238, 3.395, 11.838], [2.791, 5.542, 10.28], [7.56, 2.669, 12.614], [1.712, 0.873, 5.551], [0.085, 5.714, 12.098], [5.092, 1.84, 12.617], [4.146, 3.322, 22.11], [6.98, 8.274, 18.928], [0.539, 2.789, 16.968], [9.346, 8.569, 24.065], [9.089, 1.936, 16.598], [10.643, 3.318, 23.693], [2.732, 8.57, 22.592], [5.395, 3.318, 23.694], [6.867, 10.318, 22.302], [6.806, 1.562, 18.814], [2.391, 0.246, 18.362], [9.396, 6.817, 22.107], [9.374, 10.277, 19.894], [9.346, 1.571, 24.064], [10.643, 6.817, 23.692], [10.644, 10.317, 23.694], [7.98, 1.568, 22.589], [0.966, 0.698, 13.993], [0.683, 4.033, 19.466], [1.54, 2.361, 18.632], [5.287, 1.382, 20.144], [9.395, 10.317, 22.107], [4.097, 8.571, 24.068], [4.235, 3.246, 19.976], [5.086, 0.229, 17.964], [4.097, 5.075, 24.069], [2.731, 5.071, 22.593], [4.042, 6.959, 19.958], [5.962, 3.548, 18.984], [1.288, 5.068, 24.115], [4.097, 1.571, 24.067], [9.347, 5.07, 24.066], [1.618, 6.82, 22.304], [3.37, 3.006, 18.179], [9.397, 3.318, 22.106], [6.54, 8.567, 24.113], [10.68, 8.955, 19.194], [6.868, 3.318, 22.304], [2.319, 5.798, 16.102], [5.394, 10.317, 23.694], [1.035, 9.679, 17.48], [9.915, 0.323, 17.525], [6.539, 1.568, 24.116], [7.706, 10.202, 18.73], [1.618, 3.318, 22.306], [1.618, 10.32, 22.305], [7.981, 5.068, 22.589], [8.116, 1.591, 20.452], [2.73, 1.569, 22.593], [7.298, 5.1, 18.601], [8.485, 3.145, 18.325], [7.98, 8.569, 22.59], [3.904, 10.371, 19.867], [3.347, 5.084, 20.446], [5.866, 6.387, 19.244], [4.146, 10.319, 22.109], [5.394, 6.817, 23.693], [6.867, 6.818, 22.302], [4.147, 6.821, 22.109], [8.344, 4.927, 20.363], [1.566, 10.006, 15.524], [1.289, 8.568, 24.117], [10.618, 1.459, 19.867], [2.83, 1.714, 20.452], [9.517, 3.198, 20.08], [5.929, 8.801, 17.145], [7.094, 5.014, 16.561], [1.289, 1.567, 24.117], [2.781, 2.002, 14.1], [6.539, 5.067, 24.115], [5.225, 8.758, 19.862], [2.836, 8.566, 20.436], [6.292, 3.68, 14.986], [5.279, 9.875, 16.918], [7.259, 4.112, 15.636], [1.503, 7.677, 16.948], [0.515, 2.011, 12.426], [7.869, 7.5, 14.895], [10.254, 6.707, 19.861], [8.498, 3.706, 15.436], [8.86, 6.985, 15.136], [3.096, 6.564, 18.084], [8.276, 6.851, 18.282], [0.542, 3.981, 14.906], [1.787, 7.839, 14.372], [4.798, 10.194, 15.816], [4.663, 2.169, 16.061], [9.891, 6.479, 15.358], [8.249, 8.559, 20.508], [9.995, 1.54, 14.859], [7.103, 1.604, 16.804], [2.327, 6.636, 17.058]]}, "run_times": ["melt and quench of 2 cells with the learned potential PET-MAD, 64 runs (164 atoms): 3,120 to 6,365 s each on 4 vCPUs (AMD EPYC, Intel Xeon).", "r²SCAN relaxation, 126 runs (164 atoms): 110 to 1,113 s each on 16 vCPUs (AMD EPYC, Intel Xeon).", "HSE06 single point, 4 runs (164 atoms): 417 to 576 s each on 16 vCPUs (AMD EPYC)."]}